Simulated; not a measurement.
{"formula": "Fe3Ga", "space_group": "Fm-3m", "property": "the elastic constants, and the bulk, shear and Young's moduli", "method": {"name": "small strains, starting from the crystal as relaxed in PBE+D3", "program": "our DFT code", "run_in": "PBE+D3", "as_run": ["The extrapolation takes each constant to change with the square of the strain.", "Our DFT code strained the relaxed crystal, in PBE+D3."], "in_general": "The cell is strained slightly along each independent direction, its atoms are relaxed, and the elastic constants are read from the stresses, in the ground state's own method and magnetic order. The moduli are Hill's means for a dense polycrystal at 0 K. They say how a perfect crystal gives at first, and nothing of when it yields or breaks. Our DFT code, VASP or ABINIT gives the forces and stresses, and our own scripts fit the constants to them. Outside our DFT code they also relax the atoms, and they correct VASP's stress for its cutoff.", "caveats": ["Fe–Ga crystals of this composition are usually body-centred cubic, and only partly ordered. This is their fully ordered form, in Fm-3m, with the same cubic axes."]}, "notes": ["Our DFT code strained the relaxed crystal, in PBE+D3."], "caution": "Some of these results are doubtful; see the notes after them.", "values": {"bulk_modulus_in_GPa": 194, "shear_modulus_in_GPa": 71, "Young's_modulus_in_GPa": 189}, "structure": {"cell": {"a": 5.699}, "sites": [["Fe", "4a", 0, 0, 0], ["Fe", "8c", 0.25, 0.25, 0.25], ["Ga", "4b", 0.5, 0.5, 0.5]], "relaxed_in": "PBE+D3", "starting_structure": "a calculated one from the Materials Project"}, "notes_on_the_results": {"notes": ["Elastic constants in GPa (atoms relaxed under strains of about 2% and 1%, extrapolated to zero strain): C₁₁ = 222, C₁₂ = 180, C₄₄ = 149.", "A polycrystal, by Hill's mean: bulk modulus 194 GPa, shear modulus 70.6 GPa, Young's modulus 189 GPa, Poisson's ratio 0.34. The crystal is so anisotropic that the mean is only a rough guide, since Reuss's and Voigt's bounds put the shear modulus between 43.3 and 97.8 GPa.", "The extrapolation takes each constant to change with the square of the strain. For its size, C₁₁ changes most: it is 208 GPa under strains of about 2%, and 219 under 1%.", "The softest strain's stiffness, which is the constants' least eigenvalue, is 27.3 GPa under strains of about 2%, 38.3 under 1%, and 42.0 when extrapolated. The extrapolation is least sure for whatever changes much with the strain.", "A metal's strains are usually 2%, and under smaller ones its constants can depend more on the k-mesh."]}, "run_times": {"this_calculation": ["Our DFT code, PBE+D3 relaxation in a fixed cell for the elastic constants, 5 runs (4 atoms, 18×18×18 k-mesh, spin-polarised): from 4 s (1 step) to 64 s (3 steps) on 16 vCPUs, summing to 3.3 min."]}}